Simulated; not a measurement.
{"series": "A molecule breaks one of a surface atom's bonds (the etchant: HF; the proton's relay: none; the surface: Si(100)-(2×1), with one F on each dimer atom; the site: 1; the atom's end groups: F; the atom's bonds to the solid: 3; the kind of bond: one to the solid)", "what_changes": "the atom's replaced neighbours, and where an atom has unlike bonds the one that breaks", "about": "These values are gathered from the members' own records, and the series may have further members that aren't given here. A pair of members is compared in the methods that have both. The methods disagree on it if two put it in opposite orders, each by more than any stated margin, and it's otherwise too close to tell if one is within that margin. Signs are counted likewise. A percentage is null where the mean size is within the margin. Agreement between methods doesn't show that they're right.", "quantities": [{"quantity": "the barrier from the lowest earlier minimum on the surface to the saddle, in eV", "methods_and_checks": [{"for": ["1 Ge, bond to *SiF (a dimer bond)", "2 Ge, bond to *SiF (a dimer bond)", "3 Ge, bond to *GeF (a dimer bond)"], "about": "Plane-wave PAW DFT on slabs in the DFT code, with no zero-point terms. A learned potential proposed the structures, r²SCAN+rVV10 converged them, and any other method is a single point on those. Where 17 saddles from the same search were set against experiments, mostly for small molecules on silicon and metals, r²SCAN+rVV10's energy from the gas was off by 0.38 eV on average (70% of their mean size), and too low in 16. Against seven measured activation energies of eliminations from silanes, halodisilanes and germanes in the gas, r²SCAN+rVV10 with zero-point terms was off by 0.18 eV on average (8%), and missed our mark on the changes between like reactions (0.28 eV off, or about 100% of their mean size). On those molecules ωB97M-V (7%) and CCSD(T) (5%) met our marks. The highest step of one atom's removal didn't predict the measured activation energies of eight whole etches of Si and SiO₂, and missed our mark. Three of those, all by halogens or their atoms, had a stage for which no path to a stable product was found, and the other five were off by 0.8 eV on average (about 80%). RPBE has no dispersion term, so can put a state that dispersion binds, as it does a large adsorbed molecule, far too high. The methods' agreement is therefore also counted without it."}, {"for": ["none, bond to *Si (a back bond)", "none, bond to *SiF (a dimer bond)"], "about": "Plane-wave PAW DFT on slabs in the DFT code, with no zero-point terms. A learned potential proposed the structures, r²SCAN+rVV10 converged them, and any other method is a single point on those. Where 17 saddles from the same search were set against experiments, mostly for small molecules on silicon and metals, r²SCAN+rVV10's energy from the gas was off by 0.38 eV on average (70% of their mean size), and too low in 16. Against seven measured activation energies of eliminations from silanes, halodisilanes and germanes in the gas, r²SCAN+rVV10 with zero-point terms was off by 0.18 eV on average (8%), and missed our mark on the changes between like reactions (0.28 eV off, or about 100% of their mean size). On those molecules ωB97M-V (7%) and CCSD(T) (5%) met our marks. The highest step of one atom's removal didn't predict the measured activation energies of eight whole etches of Si and SiO₂, and missed our mark. Three of those, all by halogens or their atoms, had a stage for which no path to a stable product was found, and the other five were off by 0.8 eV on average (about 80%). RPBE has no dispersion term, so can put a state that dispersion binds, as it does a large adsorbed molecule, far too high. The methods' agreement is therefore also counted without it. A value “on a cluster” is a hybrid's on the slab, corrected to the named method on a cluster that is cut from it, and so isn't independent of that hybrid's."}], "members": [{"member": "1 Ge, bond to *SiF (a dimer bond)", "r²SCAN+rVV10": 1.56, "HSE06-D3(BJ)": 1.61, "rev-vdW-DF2": 1.46, "RPBE": 1.5, "ωB97M-V": 1.69}, {"member": "2 Ge, bond to *SiF (a dimer bond)", "r²SCAN+rVV10": 1.57, "HSE06-D3(BJ)": 1.62, "rev-vdW-DF2": 1.48, "RPBE": 1.52, "ωB97M-V": 1.7}, {"member": "3 Ge, bond to *GeF (a dimer bond)", "note": "A proton is held on the way by the surface's own F, so the surface helps this path as a base or a relay would. The Si–Ge bond parts before saddle 2, as the proton makes a new HF with a Ge atom's F. That saddle, which sets the barrier, is this HF's splitting on Ge. Relaxed again in r²SCAN+rVV10, intermediate 2 falls by another 0.06 eV, and the chain of points that leads to it ends there. ", "r²SCAN+rVV10": 0.97, "HSE06-D3(BJ)": 1.19, "rev-vdW-DF2": 0.84, "RPBE": 1.13, "ωB97M-V": 1.04}, {"member": "none, bond to *Si (a back bond)", "r²SCAN+rVV10": 1.54, "CCSD(T) on a cluster": 1.85, "HSE06-D3(BJ)": 1.66, "rev-vdW-DF2": 1.48, "RPBE": 1.54, "ωB97M-V": 1.73}, {"member": "none, bond to *SiF (a dimer bond)", "r²SCAN+rVV10": 1.55, "CCSD(T) on a cluster": 1.82, "HSE06-D3(BJ)": 1.59, "rev-vdW-DF2": 1.45, "RPBE": 1.5, "ωB97M-V": 1.67}], "agreement": {"margin": 0.03, "all methods but RPBE and CCSD(T) on a cluster": {"on_each_member's_sign": {"agree": 5, "disagree": 0}, "on_each_pair's_order": {"agree": 4, "disagree": 0, "too_close_to_tell": 6}}, "all methods": {"on_each_member's_sign": {"agree": 5, "disagree": 0}, "on_each_pair's_order": {"agree": 4, "disagree": 0, "too_close_to_tell": 6}}, "HSE06-D3(BJ) against r²SCAN+rVV10": {"on_each_member's_sign": {"agree": 5, "disagree": 0}, "on_each_pair's_order": {"agree": 4, "disagree": 0, "too_close_to_tell": 6}, "mean_difference": 0.096, "mean_absolute_difference_as_percent_of_the_mean_size": 6.7, "mean_absolute_difference_in_changes_between_members_as_percent_of_their_mean_size": 35.2}, "rev-vdW-DF2 against r²SCAN+rVV10": {"on_each_member's_sign": {"agree": 5, "disagree": 0}, "on_each_pair's_order": {"agree": 4, "disagree": 0, "too_close_to_tell": 6}, "mean_difference": -0.096, "mean_absolute_difference_as_percent_of_the_mean_size": 6.7, "mean_absolute_difference_in_changes_between_members_as_percent_of_their_mean_size": 12.3}, "ωB97M-V against r²SCAN+rVV10": {"on_each_member's_sign": {"agree": 5, "disagree": 0}, "on_each_pair's_order": {"agree": 4, "disagree": 0, "too_close_to_tell": 6}, "mean_difference": 0.128, "mean_absolute_difference_as_percent_of_the_mean_size": 8.9, "mean_absolute_difference_in_changes_between_members_as_percent_of_their_mean_size": 20.5}, "RPBE against r²SCAN+rVV10": {"on_each_member's_sign": {"agree": 5, "disagree": 0}, "on_each_pair's_order": {"agree": 4, "disagree": 0, "too_close_to_tell": 6}, "mean_difference": 0.0, "mean_absolute_difference_as_percent_of_the_mean_size": 4.5, "mean_absolute_difference_in_changes_between_members_as_percent_of_their_mean_size": 40.2}, "CCSD(T) on a cluster against r²SCAN+rVV10": {"on_each_member's_sign": {"agree": 2, "disagree": 0}, "on_each_pair's_order": {"agree": 0, "disagree": 0, "too_close_to_tell": 1}, "mean_difference": 0.29, "mean_absolute_difference_as_percent_of_the_mean_size": 18.8, "mean_absolute_difference_in_changes_between_members_as_percent_of_their_mean_size": null}}}, {"quantity": "the largest rise on the whole way from the reactants to the products, any desorption included, in eV", "methods_and_checks": [{"for": ["1 Ge, bond to *SiF (a dimer bond)", "2 Ge, bond to *SiF (a dimer bond)", "3 Ge, bond to *GeF (a dimer bond)"], "about": "Plane-wave PAW DFT on slabs in the DFT code, with no zero-point terms. A learned potential proposed the structures, r²SCAN+rVV10 converged them, and any other method is a single point on those. Where 17 saddles from the same search were set against experiments, mostly for small molecules on silicon and metals, r²SCAN+rVV10's energy from the gas was off by 0.38 eV on average (70% of their mean size), and too low in 16. Against seven measured activation energies of eliminations from silanes, halodisilanes and germanes in the gas, r²SCAN+rVV10 with zero-point terms was off by 0.18 eV on average (8%), and missed our mark on the changes between like reactions (0.28 eV off, or about 100% of their mean size). On those molecules ωB97M-V (7%) and CCSD(T) (5%) met our marks. The highest step of one atom's removal didn't predict the measured activation energies of eight whole etches of Si and SiO₂, and missed our mark. Three of those, all by halogens or their atoms, had a stage for which no path to a stable product was found, and the other five were off by 0.8 eV on average (about 80%). RPBE has no dispersion term, so can put a state that dispersion binds, as it does a large adsorbed molecule, far too high. The methods' agreement is therefore also counted without it."}, {"for": ["none, bond to *Si (a back bond)", "none, bond to *SiF (a dimer bond)"], "about": "Plane-wave PAW DFT on slabs in the DFT code, with no zero-point terms. A learned potential proposed the structures, r²SCAN+rVV10 converged them, and any other method is a single point on those. Where 17 saddles from the same search were set against experiments, mostly for small molecules on silicon and metals, r²SCAN+rVV10's energy from the gas was off by 0.38 eV on average (70% of their mean size), and too low in 16. Against seven measured activation energies of eliminations from silanes, halodisilanes and germanes in the gas, r²SCAN+rVV10 with zero-point terms was off by 0.18 eV on average (8%), and missed our mark on the changes between like reactions (0.28 eV off, or about 100% of their mean size). On those molecules ωB97M-V (7%) and CCSD(T) (5%) met our marks. The highest step of one atom's removal didn't predict the measured activation energies of eight whole etches of Si and SiO₂, and missed our mark. Three of those, all by halogens or their atoms, had a stage for which no path to a stable product was found, and the other five were off by 0.8 eV on average (about 80%). RPBE has no dispersion term, so can put a state that dispersion binds, as it does a large adsorbed molecule, far too high. The methods' agreement is therefore also counted without it. A value “on a cluster” is a hybrid's on the slab, corrected to the named method on a cluster that is cut from it, and so isn't independent of that hybrid's."}], "members": [{"member": "1 Ge, bond to *SiF (a dimer bond)", "r²SCAN+rVV10": 1.56, "HSE06-D3(BJ)": 1.61, "rev-vdW-DF2": 1.46, "RPBE": 1.5, "ωB97M-V": 1.69}, {"member": "2 Ge, bond to *SiF (a dimer bond)", "r²SCAN+rVV10": 1.57, "HSE06-D3(BJ)": 1.62, "rev-vdW-DF2": 1.48, "RPBE": 1.52, "ωB97M-V": 1.7}, {"member": "3 Ge, bond to *GeF (a dimer bond)", "note": "A proton is held on the way by the surface's own F, so the surface helps this path as a base or a relay would. The Si–Ge bond parts before saddle 2, as the proton makes a new HF with a Ge atom's F. That saddle, which sets the barrier, is this HF's splitting on Ge. Relaxed again in r²SCAN+rVV10, intermediate 2 falls by another 0.06 eV, and the chain of points that leads to it ends there. ", "r²SCAN+rVV10": 0.97, "HSE06-D3(BJ)": 1.19, "rev-vdW-DF2": 0.84, "RPBE": 1.13, "ωB97M-V": 1.04}, {"member": "none, bond to *Si (a back bond)", "r²SCAN+rVV10": 1.54, "CCSD(T) on a cluster": 1.85, "HSE06-D3(BJ)": 1.66, "rev-vdW-DF2": 1.48, "RPBE": 1.54, "ωB97M-V": 1.73}, {"member": "none, bond to *SiF (a dimer bond)", "r²SCAN+rVV10": 1.55, "CCSD(T) on a cluster": 1.82, "HSE06-D3(BJ)": 1.59, "rev-vdW-DF2": 1.45, "RPBE": 1.5, "ωB97M-V": 1.67}], "agreement": {"margin": 0.03, "all methods but RPBE and CCSD(T) on a cluster": {"on_each_member's_sign": {"agree": 5, "disagree": 0}, "on_each_pair's_order": {"agree": 4, "disagree": 0, "too_close_to_tell": 6}}, "all methods": {"on_each_member's_sign": {"agree": 5, "disagree": 0}, "on_each_pair's_order": {"agree": 4, "disagree": 0, "too_close_to_tell": 6}}, "HSE06-D3(BJ) against r²SCAN+rVV10": {"on_each_member's_sign": {"agree": 5, "disagree": 0}, "on_each_pair's_order": {"agree": 4, "disagree": 0, "too_close_to_tell": 6}, "mean_difference": 0.096, "mean_absolute_difference_as_percent_of_the_mean_size": 6.7, "mean_absolute_difference_in_changes_between_members_as_percent_of_their_mean_size": 35.2}, "rev-vdW-DF2 against r²SCAN+rVV10": {"on_each_member's_sign": {"agree": 5, "disagree": 0}, "on_each_pair's_order": {"agree": 4, "disagree": 0, "too_close_to_tell": 6}, "mean_difference": -0.096, "mean_absolute_difference_as_percent_of_the_mean_size": 6.7, "mean_absolute_difference_in_changes_between_members_as_percent_of_their_mean_size": 12.3}, "ωB97M-V against r²SCAN+rVV10": {"on_each_member's_sign": {"agree": 5, "disagree": 0}, "on_each_pair's_order": {"agree": 4, "disagree": 0, "too_close_to_tell": 6}, "mean_difference": 0.128, "mean_absolute_difference_as_percent_of_the_mean_size": 8.9, "mean_absolute_difference_in_changes_between_members_as_percent_of_their_mean_size": 20.5}, "RPBE against r²SCAN+rVV10": {"on_each_member's_sign": {"agree": 5, "disagree": 0}, "on_each_pair's_order": {"agree": 4, "disagree": 0, "too_close_to_tell": 6}, "mean_difference": 0.0, "mean_absolute_difference_as_percent_of_the_mean_size": 4.5, "mean_absolute_difference_in_changes_between_members_as_percent_of_their_mean_size": 40.2}, "CCSD(T) on a cluster against r²SCAN+rVV10": {"on_each_member's_sign": {"agree": 2, "disagree": 0}, "on_each_pair's_order": {"agree": 0, "disagree": 0, "too_close_to_tell": 1}, "mean_difference": 0.29, "mean_absolute_difference_as_percent_of_the_mean_size": 18.8, "mean_absolute_difference_in_changes_between_members_as_percent_of_their_mean_size": null}}}, {"quantity": "the saddle's energy from the gas, in eV", "methods_and_checks": [{"for": ["1 Ge, bond to *SiF (a dimer bond)", "2 Ge, bond to *SiF (a dimer bond)", "3 Ge, bond to *GeF (a dimer bond)"], "about": "Plane-wave PAW DFT on slabs in the DFT code, with no zero-point terms. A learned potential proposed the structures, r²SCAN+rVV10 converged them, and any other method is a single point on those. Where 17 saddles from the same search were set against experiments, mostly for small molecules on silicon and metals, r²SCAN+rVV10's energy from the gas was off by 0.38 eV on average (70% of their mean size), and too low in 16. Against seven measured activation energies of eliminations from silanes, halodisilanes and germanes in the gas, r²SCAN+rVV10 with zero-point terms was off by 0.18 eV on average (8%), and missed our mark on the changes between like reactions (0.28 eV off, or about 100% of their mean size). On those molecules ωB97M-V (7%) and CCSD(T) (5%) met our marks. The highest step of one atom's removal didn't predict the measured activation energies of eight whole etches of Si and SiO₂, and missed our mark. Three of those, all by halogens or their atoms, had a stage for which no path to a stable product was found, and the other five were off by 0.8 eV on average (about 80%). RPBE has no dispersion term, so can put a state that dispersion binds, as it does a large adsorbed molecule, far too high. The methods' agreement is therefore also counted without it."}, {"for": ["none, bond to *Si (a back bond)", "none, bond to *SiF (a dimer bond)"], "about": "Plane-wave PAW DFT on slabs in the DFT code, with no zero-point terms. A learned potential proposed the structures, r²SCAN+rVV10 converged them, and any other method is a single point on those. Where 17 saddles from the same search were set against experiments, mostly for small molecules on silicon and metals, r²SCAN+rVV10's energy from the gas was off by 0.38 eV on average (70% of their mean size), and too low in 16. Against seven measured activation energies of eliminations from silanes, halodisilanes and germanes in the gas, r²SCAN+rVV10 with zero-point terms was off by 0.18 eV on average (8%), and missed our mark on the changes between like reactions (0.28 eV off, or about 100% of their mean size). On those molecules ωB97M-V (7%) and CCSD(T) (5%) met our marks. The highest step of one atom's removal didn't predict the measured activation energies of eight whole etches of Si and SiO₂, and missed our mark. Three of those, all by halogens or their atoms, had a stage for which no path to a stable product was found, and the other five were off by 0.8 eV on average (about 80%). RPBE has no dispersion term, so can put a state that dispersion binds, as it does a large adsorbed molecule, far too high. The methods' agreement is therefore also counted without it. A value “on a cluster” is a hybrid's on the slab, corrected to the named method on a cluster that is cut from it, and so isn't independent of that hybrid's."}], "members": [{"member": "1 Ge, bond to *SiF (a dimer bond)", "r²SCAN+rVV10": 1.14, "HSE06-D3(BJ)": 1.29, "rev-vdW-DF2": 1.13, "RPBE": 1.5, "ωB97M-V": 1.28}, {"member": "2 Ge, bond to *SiF (a dimer bond)", "r²SCAN+rVV10": 1.15, "HSE06-D3(BJ)": 1.3, "rev-vdW-DF2": 1.15, "RPBE": 1.52, "ωB97M-V": 1.3}, {"member": "3 Ge, bond to *GeF (a dimer bond)", "note": "A proton is held on the way by the surface's own F, so the surface helps this path as a base or a relay would. The Si–Ge bond parts before saddle 2, as the proton makes a new HF with a Ge atom's F. That saddle, which sets the barrier, is this HF's splitting on Ge. Relaxed again in r²SCAN+rVV10, intermediate 2 falls by another 0.06 eV, and the chain of points that leads to it ends there. ", "r²SCAN+rVV10": 0.49, "HSE06-D3(BJ)": 0.84, "rev-vdW-DF2": 0.46, "RPBE": 1.09, "ωB97M-V": 0.59}, {"member": "none, bond to *Si (a back bond)", "r²SCAN+rVV10": 1.12, "CCSD(T) on a cluster": 1.48, "HSE06-D3(BJ)": 1.34, "rev-vdW-DF2": 1.15, "RPBE": 1.53, "ωB97M-V": 1.32}, {"member": "none, bond to *SiF (a dimer bond)", "r²SCAN+rVV10": 1.13, "CCSD(T) on a cluster": 1.43, "HSE06-D3(BJ)": 1.27, "rev-vdW-DF2": 1.11, "RPBE": 1.5, "ωB97M-V": 1.26}], "agreement": {"margin": 0.03, "all methods but RPBE and CCSD(T) on a cluster": {"on_each_member's_sign": {"agree": 5, "disagree": 0}, "on_each_pair's_order": {"agree": 4, "disagree": 0, "too_close_to_tell": 6}}, "all methods": {"on_each_member's_sign": {"agree": 5, "disagree": 0}, "on_each_pair's_order": {"agree": 4, "disagree": 0, "too_close_to_tell": 6}}, "HSE06-D3(BJ) against r²SCAN+rVV10": {"on_each_member's_sign": {"agree": 5, "disagree": 0}, "on_each_pair's_order": {"agree": 4, "disagree": 0, "too_close_to_tell": 6}, "mean_difference": 0.202, "mean_absolute_difference_as_percent_of_the_mean_size": 20.1, "mean_absolute_difference_in_changes_between_members_as_percent_of_their_mean_size": 36.6}, "rev-vdW-DF2 against r²SCAN+rVV10": {"on_each_member's_sign": {"agree": 5, "disagree": 0}, "on_each_pair's_order": {"agree": 4, "disagree": 0, "too_close_to_tell": 6}, "mean_difference": -0.006, "mean_absolute_difference_as_percent_of_the_mean_size": 1.8, "mean_absolute_difference_in_changes_between_members_as_percent_of_their_mean_size": 10.4}, "ωB97M-V against r²SCAN+rVV10": {"on_each_member's_sign": {"agree": 5, "disagree": 0}, "on_each_pair's_order": {"agree": 4, "disagree": 0, "too_close_to_tell": 6}, "mean_difference": 0.144, "mean_absolute_difference_as_percent_of_the_mean_size": 14.3, "mean_absolute_difference_in_changes_between_members_as_percent_of_their_mean_size": 16.4}, "RPBE against r²SCAN+rVV10": {"on_each_member's_sign": {"agree": 5, "disagree": 0}, "on_each_pair's_order": {"agree": 4, "disagree": 0, "too_close_to_tell": 6}, "mean_difference": 0.422, "mean_absolute_difference_as_percent_of_the_mean_size": 41.9, "mean_absolute_difference_in_changes_between_members_as_percent_of_their_mean_size": 38.8}, "CCSD(T) on a cluster against r²SCAN+rVV10": {"on_each_member's_sign": {"agree": 2, "disagree": 0}, "on_each_pair's_order": {"agree": 0, "disagree": 0, "too_close_to_tell": 1}, "mean_difference": 0.33, "mean_absolute_difference_as_percent_of_the_mean_size": 29.3, "mean_absolute_difference_in_changes_between_members_as_percent_of_their_mean_size": null}}}, {"quantity": "the adsorption energy, in eV", "methods_and_checks": [{"for": ["1 Ge, bond to *SiF (a dimer bond)", "2 Ge, bond to *SiF (a dimer bond)", "3 Ge, bond to *GeF (a dimer bond)"], "about": "Plane-wave PAW DFT on slabs in the DFT code, with no zero-point terms. A learned potential proposed the structures, r²SCAN+rVV10 converged them, and any other method is a single point on those. Where 17 saddles from the same search were set against experiments, mostly for small molecules on silicon and metals, r²SCAN+rVV10's energy from the gas was off by 0.38 eV on average (70% of their mean size), and too low in 16. Against seven measured activation energies of eliminations from silanes, halodisilanes and germanes in the gas, r²SCAN+rVV10 with zero-point terms was off by 0.18 eV on average (8%), and missed our mark on the changes between like reactions (0.28 eV off, or about 100% of their mean size). On those molecules ωB97M-V (7%) and CCSD(T) (5%) met our marks. The highest step of one atom's removal didn't predict the measured activation energies of eight whole etches of Si and SiO₂, and missed our mark. Three of those, all by halogens or their atoms, had a stage for which no path to a stable product was found, and the other five were off by 0.8 eV on average (about 80%). RPBE has no dispersion term, so can put a state that dispersion binds, as it does a large adsorbed molecule, far too high. The methods' agreement is therefore also counted without it."}, {"for": ["none, bond to *Si (a back bond)", "none, bond to *SiF (a dimer bond)"], "about": "Plane-wave PAW DFT on slabs in the DFT code, with no zero-point terms. A learned potential proposed the structures, r²SCAN+rVV10 converged them, and any other method is a single point on those. Where 17 saddles from the same search were set against experiments, mostly for small molecules on silicon and metals, r²SCAN+rVV10's energy from the gas was off by 0.38 eV on average (70% of their mean size), and too low in 16. Against seven measured activation energies of eliminations from silanes, halodisilanes and germanes in the gas, r²SCAN+rVV10 with zero-point terms was off by 0.18 eV on average (8%), and missed our mark on the changes between like reactions (0.28 eV off, or about 100% of their mean size). On those molecules ωB97M-V (7%) and CCSD(T) (5%) met our marks. The highest step of one atom's removal didn't predict the measured activation energies of eight whole etches of Si and SiO₂, and missed our mark. Three of those, all by halogens or their atoms, had a stage for which no path to a stable product was found, and the other five were off by 0.8 eV on average (about 80%). RPBE has no dispersion term, so can put a state that dispersion binds, as it does a large adsorbed molecule, far too high. The methods' agreement is therefore also counted without it. A value “on a cluster” is a hybrid's on the slab, corrected to the named method on a cluster that is cut from it, and so isn't independent of that hybrid's."}], "members": [{"member": "1 Ge, bond to *SiF (a dimer bond)", "r²SCAN+rVV10": -0.42, "HSE06-D3(BJ)": -0.32, "rev-vdW-DF2": -0.33, "RPBE": 0.0, "ωB97M-V": -0.41}, {"member": "2 Ge, bond to *SiF (a dimer bond)", "r²SCAN+rVV10": -0.42, "HSE06-D3(BJ)": -0.32, "rev-vdW-DF2": -0.33, "RPBE": -0.01, "ωB97M-V": -0.4}, {"member": "3 Ge, bond to *GeF (a dimer bond)", "r²SCAN+rVV10": -0.49, "HSE06-D3(BJ)": -0.35, "rev-vdW-DF2": -0.38, "RPBE": -0.04, "ωB97M-V": -0.45}, {"member": "none, bond to *Si (a back bond)", "r²SCAN+rVV10": -0.42, "CCSD(T) on a cluster": -0.37, "HSE06-D3(BJ)": -0.32, "rev-vdW-DF2": -0.34, "RPBE": -0.01, "ωB97M-V": -0.41}, {"member": "none, bond to *SiF (a dimer bond)", "r²SCAN+rVV10": -0.42, "CCSD(T) on a cluster": -0.38, "HSE06-D3(BJ)": -0.32, "rev-vdW-DF2": -0.34, "RPBE": 0.0, "ωB97M-V": -0.41}], "agreement": {"margin": 0.03, "all methods but RPBE and CCSD(T) on a cluster": {"on_each_member's_sign": {"agree": 5, "disagree": 0}, "on_each_pair's_order": {"agree": 0, "disagree": 0, "too_close_to_tell": 10}}, "all methods": {"on_each_member's_sign": {"agree": 1, "disagree": 0, "too_close_to_tell": 4}, "on_each_pair's_order": {"agree": 0, "disagree": 0, "too_close_to_tell": 10}}, "HSE06-D3(BJ) against r²SCAN+rVV10": {"on_each_member's_sign": {"agree": 5, "disagree": 0}, "on_each_pair's_order": {"agree": 0, "disagree": 0, "too_close_to_tell": 10}, "mean_difference": 0.108, "mean_absolute_difference_as_percent_of_the_mean_size": 24.9, "mean_absolute_difference_in_changes_between_members_as_percent_of_their_mean_size": null}, "rev-vdW-DF2 against r²SCAN+rVV10": {"on_each_member's_sign": {"agree": 5, "disagree": 0}, "on_each_pair's_order": {"agree": 4, "disagree": 0, "too_close_to_tell": 6}, "mean_difference": 0.09, "mean_absolute_difference_as_percent_of_the_mean_size": 20.7, "mean_absolute_difference_in_changes_between_members_as_percent_of_their_mean_size": null}, "ωB97M-V against r²SCAN+rVV10": {"on_each_member's_sign": {"agree": 5, "disagree": 0}, "on_each_pair's_order": {"agree": 4, "disagree": 0, "too_close_to_tell": 6}, "mean_difference": 0.018, "mean_absolute_difference_as_percent_of_the_mean_size": 4.1, "mean_absolute_difference_in_changes_between_members_as_percent_of_their_mean_size": null}, "RPBE against r²SCAN+rVV10": {"on_each_member's_sign": {"agree": 1, "disagree": 0, "too_close_to_tell": 4}, "on_each_pair's_order": {"agree": 2, "disagree": 0, "too_close_to_tell": 8}, "mean_difference": 0.422, "mean_absolute_difference_as_percent_of_the_mean_size": 97.2, "mean_absolute_difference_in_changes_between_members_as_percent_of_their_mean_size": null}, "CCSD(T) on a cluster against r²SCAN+rVV10": {"on_each_member's_sign": {"agree": 2, "disagree": 0}, "on_each_pair's_order": {"agree": 0, "disagree": 0, "too_close_to_tell": 1}, "mean_difference": 0.045, "mean_absolute_difference_as_percent_of_the_mean_size": 10.7, "mean_absolute_difference_in_changes_between_members_as_percent_of_their_mean_size": null}}}, {"quantity": "the reaction energy, in eV", "methods_and_checks": [{"for": ["1 Ge, bond to *SiF (a dimer bond)", "2 Ge, bond to *SiF (a dimer bond)", "3 Ge, bond to *GeF (a dimer bond)"], "about": "Plane-wave PAW DFT on slabs in the DFT code, with no zero-point terms. A learned potential proposed the structures, r²SCAN+rVV10 converged them, and any other method is a single point on those. Where 17 saddles from the same search were set against experiments, mostly for small molecules on silicon and metals, r²SCAN+rVV10's energy from the gas was off by 0.38 eV on average (70% of their mean size), and too low in 16. Against seven measured activation energies of eliminations from silanes, halodisilanes and germanes in the gas, r²SCAN+rVV10 with zero-point terms was off by 0.18 eV on average (8%), and missed our mark on the changes between like reactions (0.28 eV off, or about 100% of their mean size). On those molecules ωB97M-V (7%) and CCSD(T) (5%) met our marks. The highest step of one atom's removal didn't predict the measured activation energies of eight whole etches of Si and SiO₂, and missed our mark. Three of those, all by halogens or their atoms, had a stage for which no path to a stable product was found, and the other five were off by 0.8 eV on average (about 80%). RPBE has no dispersion term, so can put a state that dispersion binds, as it does a large adsorbed molecule, far too high. The methods' agreement is therefore also counted without it."}, {"for": ["none, bond to *Si (a back bond)", "none, bond to *SiF (a dimer bond)"], "about": "Plane-wave PAW DFT on slabs in the DFT code, with no zero-point terms. A learned potential proposed the structures, r²SCAN+rVV10 converged them, and any other method is a single point on those. Where 17 saddles from the same search were set against experiments, mostly for small molecules on silicon and metals, r²SCAN+rVV10's energy from the gas was off by 0.38 eV on average (70% of their mean size), and too low in 16. Against seven measured activation energies of eliminations from silanes, halodisilanes and germanes in the gas, r²SCAN+rVV10 with zero-point terms was off by 0.18 eV on average (8%), and missed our mark on the changes between like reactions (0.28 eV off, or about 100% of their mean size). On those molecules ωB97M-V (7%) and CCSD(T) (5%) met our marks. The highest step of one atom's removal didn't predict the measured activation energies of eight whole etches of Si and SiO₂, and missed our mark. Three of those, all by halogens or their atoms, had a stage for which no path to a stable product was found, and the other five were off by 0.8 eV on average (about 80%). RPBE has no dispersion term, so can put a state that dispersion binds, as it does a large adsorbed molecule, far too high. The methods' agreement is therefore also counted without it. A value “on a cluster” is a hybrid's on the slab, corrected to the named method on a cluster that is cut from it, and so isn't independent of that hybrid's."}], "members": [{"member": "1 Ge, bond to *SiF (a dimer bond)", "r²SCAN+rVV10": -1.7, "HSE06-D3(BJ)": -1.42, "rev-vdW-DF2": -1.47, "RPBE": -0.91, "ωB97M-V": -1.74}, {"member": "2 Ge, bond to *SiF (a dimer bond)", "r²SCAN+rVV10": -1.7, "HSE06-D3(BJ)": -1.42, "rev-vdW-DF2": -1.47, "RPBE": -0.91, "ωB97M-V": -1.74}, {"member": "3 Ge, bond to *GeF (a dimer bond)", "r²SCAN+rVV10": -1.69, "HSE06-D3(BJ)": -1.4, "rev-vdW-DF2": -1.44, "RPBE": -0.85, "ωB97M-V": -1.74}, {"member": "none, bond to *Si (a back bond)", "r²SCAN+rVV10": -0.83, "CCSD(T) on a cluster": -0.73, "HSE06-D3(BJ)": -0.56, "rev-vdW-DF2": -0.67, "RPBE": -0.23, "ωB97M-V": -0.83}, {"member": "none, bond to *SiF (a dimer bond)", "r²SCAN+rVV10": -1.69, "CCSD(T) on a cluster": -1.66, "HSE06-D3(BJ)": -1.41, "rev-vdW-DF2": -1.47, "RPBE": -0.91, "ωB97M-V": -1.73}], "agreement": {"margin": 0.03, "all methods but RPBE and CCSD(T) on a cluster": {"on_each_member's_sign": {"agree": 5, "disagree": 0}, "on_each_pair's_order": {"agree": 4, "disagree": 0, "too_close_to_tell": 6}}, "all methods": {"on_each_member's_sign": {"agree": 5, "disagree": 0}, "on_each_pair's_order": {"agree": 4, "disagree": 0, "too_close_to_tell": 6}}, "HSE06-D3(BJ) against r²SCAN+rVV10": {"on_each_member's_sign": {"agree": 5, "disagree": 0}, "on_each_pair's_order": {"agree": 4, "disagree": 0, "too_close_to_tell": 6}, "mean_difference": 0.28, "mean_absolute_difference_as_percent_of_the_mean_size": 18.4, "mean_absolute_difference_in_changes_between_members_as_percent_of_their_mean_size": 2.3}, "rev-vdW-DF2 against r²SCAN+rVV10": {"on_each_member's_sign": {"agree": 5, "disagree": 0}, "on_each_pair's_order": {"agree": 4, "disagree": 0, "too_close_to_tell": 6}, "mean_difference": 0.218, "mean_absolute_difference_as_percent_of_the_mean_size": 14.3, "mean_absolute_difference_in_changes_between_members_as_percent_of_their_mean_size": 10.9}, "ωB97M-V against r²SCAN+rVV10": {"on_each_member's_sign": {"agree": 5, "disagree": 0}, "on_each_pair's_order": {"agree": 4, "disagree": 0, "too_close_to_tell": 6}, "mean_difference": -0.034, "mean_absolute_difference_as_percent_of_the_mean_size": 2.2, "mean_absolute_difference_in_changes_between_members_as_percent_of_their_mean_size": 5.7}, "RPBE against r²SCAN+rVV10": {"on_each_member's_sign": {"agree": 5, "disagree": 0}, "on_each_pair's_order": {"agree": 4, "disagree": 0, "too_close_to_tell": 6}, "mean_difference": 0.76, "mean_absolute_difference_as_percent_of_the_mean_size": 49.9, "mean_absolute_difference_in_changes_between_members_as_percent_of_their_mean_size": 28.0}, "CCSD(T) on a cluster against r²SCAN+rVV10": {"on_each_member's_sign": {"agree": 2, "disagree": 0}, "on_each_pair's_order": {"agree": 1, "disagree": 0}, "mean_difference": 0.065, "mean_absolute_difference_as_percent_of_the_mean_size": 5.2, "mean_absolute_difference_in_changes_between_members_as_percent_of_their_mean_size": 8.1}}}]}